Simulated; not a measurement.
{"formula": "Li4AgCu3F12", "space_group": "Im-3", "property": "magnetic ground state among collinear orders", "method": {"name": "r²SCAN+U (U = 3 eV on Cu)", "program": "dft", "known_error": "It can choose the wrong order, or give one to a crystal that really has none, and on three antiferromagnets of divalent Cu in our tests, r²SCAN with a U made the strongest coupling 1.3 to 1.9 times the measured one. Its competing phases and elements may have used any of our builds. Put on one zero, their energies agreed within 0.13 meV per atom in nine of ten, but about one magnetic run in fifty ended in another state."}, "notes": ["The moments are spins alone, and a site's is that within a sphere whose radius is about 0.4 of its atom's shortest bond.", "The polarisation is averaged over about 0.1 eV."], "caution": "Some of these results are doubtful; see the notes after them.", "values": {"magnetic_order": "ferrimagnetic", "kind_of_order_is_decided_in_this_method": false, "net_moment_μB_per_formula_unit": 2.0, "magnetisation_T": 0.12, "site_moments_μB": {"Ag": -0.28, "Cu": 0.68}, "spin_polarisation_at_fermi_level_percent": 100, "whole_band_gap_of_the_insulating_spin_eV": 3.2, "list_of_orders": [{"order": "the ground state's order (spins opposed in all of the Ag–Cu pairs at 3.68 Å and none of the Cu–Cu pairs at 3.68 Å)", "energy_meV_per_magnetic_atom": 0}, {"order": "spins opposed in all of the Ag–Cu pairs at 3.68 Å and all of the Cu–Cu pairs at 3.68 Å", "energy_meV_per_magnetic_atom": 0.6}, {"order": "spins opposed in 1/3 of the Cu–Cu pairs at 3.68 Å (0.1 μB on Ag)", "energy_meV_per_magnetic_atom": 3.6}]}, "structure": {"cell": {"a": 7.357}, "sites": [["Li", "8c", 0.25, 0.25, 0.25], ["Ag", "2a", 0, 0, 0], ["Cu", "6b", 0, 0.5, 0.5], ["F", "24g", 0, 0.1735, 0.3142]], "relaxed_in": "r²SCAN+U (U = 3 eV on Cu)", "starting_structure": "a calculated one from the Alexandria database"}, "ground_state": {"method": "r²SCAN+U", "program": "dft", "energy_above_hull_meV_per_atom": 43}, "notes_on_the_results": {"notes": ["By their coarse meshes of k-points, the list's energies can be several meV off.", "The magnetic order is undecided, since the lowest states are too close to rank with confidence. One of them has opposed spins and no net moment, and the values are for another.", "This is the lowest state found from 17 collinear starts. The list's distances and energies, per Cu, are from rougher runs with fewer k-points, on the structure relaxed from parallel spins. Some spins of a parallel start turned over by themselves, so there is no relaxed parallel state to compare with. The list leaves out further states, from +3.7 up.", "The electrons with a U may settle in several states, and this is the lowest that a search found in this cell.", "The ground state's Fermi level lies less than 0.1 eV below a gap of about 2.9 eV, with 1 hole between them for every 20 atoms. A functional without exact exchange, or a high symmetry, can spread out a carrier that the real crystal traps. It is a half-metal, with its gap in the minority spin.", "The crystal comes out as a metal with its U, which suits insulators: a U favours moments, and an order of charges or orbitals that would open a gap can be missed."]}}